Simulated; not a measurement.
{"formula": "Bi4V2O11", "space_group": "Cm", "property": "point defect", "of": {"defect": "Ce on Bi's site", "site": ["Bi", "4b", 0, 0.1612, 0]}, "method": {"name": "HSE06 supercell at one k-point, with the atoms held where r²SCAN left them after a search in PBEsol, and corrected for its size", "program": "VASP 6.6.1, with our DFT code for the band gap and the permittivities, and pydefect 0.10.1 for the correction", "known_error": "Levels of a 4f shell weren't checked against measurement, but in r²SCAN Eu's lay 1.1 and 2.9 eV nearer the valence band, in two crystals, than an empirical model of spectra puts them."}, "notes": ["Where Ce has a partly filled d or f shell, its levels are less sure, since its structures and spins come from semilocal functionals, and a hybrid too can misplace such a shell. Spin–orbit coupling is left out, though it is strong in the f shell of Ce.", "Each charge's spin was chosen at a k-point that splits degenerate levels, and in PBEsol unless another came close there, so a higher one may be the true one. Only the nearest neighbours are listed, so longer bonds may be left out.", "The remaining notes are on the crystal's structure and ground state.", "With spin–orbit coupling a gap in r²SCAN is usually too narrow, so it needn't be nearer the real one than the gap without."], "caution": "Some of these results are doubtful; see the notes after them.", "values": {"host_band_gap_eV": 3.69, "stable_charges": [1, 0, -1], "transition_levels": [{"charges": "+1/0", "above_valence_band_eV": 1.67, "below_conduction_band_eV": 2.02}, {"charges": "0/-1", "above_valence_band_eV": 2.87, "below_conduction_band_eV": 0.82}]}, "structure": {"cell": {"a": 5.68, "b": 15.153, "c": 5.63, "beta": 92.21}, "sites": [["Bi", "4b", 0, 0.1612, 0], ["Bi", "4b", 0.0706, 0.3238, 0.4774], ["V", "2a", 0.0725, 0, 0.5125], ["V", "2a", 0.502, 0, 0.9422], ["O", "2a", 0.2795, 0, 0.119], ["O", "2a", 0.3731, 0, 0.6435], ["O", "2a", 0.9185, 0, 0.7546], ["O", "4b", 0.132, 0.3988, -0.0022], ["O", "4b", 0.3007, 0.2471, 0.2246], ["O", "4b", 0.3202, 0.2501, 0.7071], ["O", "4b", 0.4914, 0.4023, 0.3817]], "relaxed_in": "r²SCAN", "starting_structure": "a calculated one from the Alexandria database"}, "ground_state": {"method": "r²SCAN", "program": "our DFT code", "energy_above_hull_meV_per_atom": 17, "magnetic_order": "none"}, "notes_on_the_results": {"notes": ["The perfect crystal gains by a distortion that a defect or a carrier set off in another calculation, so it is probably unstable at 0 K, and these numbers are for the undistorted form.", "Charges from +1 to −1 were calculated, in a supercell of 68 atoms whose images lie 9.9 Å apart. There, at one mean-value k-point, away from Γ, VASP relaxed 13 defect structures with PBEsol, and then, with r²SCAN, the best at each charge that the defect held. A relaxation stops, often at its first step in the second functional, once it is predicted to gain under 4 meV more in the first or 8 meV in the second, and that gain is counted. One that runs out of steps may have up to 50 meV left. The size correction (after Kumagai and Oba) uses a static permittivity of 29 to 44 by axis. Of two sites it is on the one that is lowest at a charge of +1, by 0.26 eV in PBEsol. Its other charges were started only there, and on another site its levels may differ.", "VASP then ran HSE06 on three of the defect's structures and on the perfect cell, with the atoms held. Those are the states that were stable in r²SCAN or might become so, with any other spin that lay lowest in PBEsol but that neither of the two could hold, and the hybrid hasn't tested any other charge. The valence-band top is the perfect cell's highest level, moved by r²SCAN's step from its k-point to the true top, and the gap of 3.7 eV is HSE06's by our DFT code. These values leave out spin–orbit coupling, which narrows the ground state's gap by 0.18 eV.", "As the Fermi level rises through the gap, the defect's charge goes from +1 to 0, then −1. (+1/0) lies 1.67 eV above the valence-band top and 2.02 eV below the conduction-band bottom. (0/−1) lies 2.87 eV above the valence-band top and 0.82 eV below the conduction-band bottom.", "Counting from the valence-band top, the study from r²SCAN's energies, in the same gap, has (+1/0) at 2.05 eV; (0/−1) at 2.90 eV.", "At a charge of +1, it has 8 O at 2.26 to 2.61 Å, where Bi had 5 O at 2.22 to 2.46 Å. At a charge of 0, with one unpaired electron and 96% of the atoms' spin on one Ce, it has 8 O at 2.41 to 2.66 Å, where Bi had 6 O at 2.22 to 2.84 Å. At a charge of −1, with two unpaired electrons and 83% of the atoms' spin on one Ce and one V, it has 8 O at 2.25 to 2.69 Å, where Bi had 6 O at 2.22 to 2.84 Å.", "At a charge of −1, HSE06 leaves a force of 2.5 eV/Å, net of any in the perfect cell, on an atom, so that state might gain up to some tenths of an eV by relaxing.", "In the study in r²SCAN, the last electron at a charge of −1 is bound hardly more deeply, if at all, than one that traps itself in the perfect crystal, which gains at least 0.67 eV with its self-interaction avoided. So it may belong or pass to the host, and that charge may not be stable. In such a compound of Bi and V, HSE06's gap may be too wide as well as too narrow, and the levels' depths err with it.", "The remaining notes are on the crystal's structure and ground state.", "The crystal's relaxation moved far from the starting structure.", "Such an estimate is often off by about 10 meV per atom. The estimate rests on a structure that a learned potential relaxed, and DFT didn't.", "Another structure of this formula, one from the Materials Project in space group P2_1/c, lies 11 meV per atom below the crystal.", "Without spin–orbit coupling, a wide gap in r²SCAN of an oxide of Bi is typically within about 10% of the measured edge of absorption."]}, "run_times": {"this_property": ["Our DFT code, r²SCAN single point (17 atoms, 36 k-points): 12 s on 4 vCPUs (AMD EPYC).", "Our DFT code, HSE06 single point with band energies (17 atoms, 36 k-points, bands at 4 k-points): 94 s on 16 vCPUs (AMD EPYC).", "Our DFT code, r²SCAN single point with band energies (17 atoms, 90 k-points, bands at 4 k-points): 34 s on 4 vCPUs (AMD EPYC).", "Our DFT code, r²SCAN DFPT Γ-point phonons, permittivity and Born charges with their ground state (17 atoms, 75 k-points, further k-points of its own for the field's response): 86 s on 16 vCPUs (AMD EPYC).", "pydefect, finite-size charge corrections, 14 runs: 2 to 3 s each on 4 vCPUs (AMD EPYC), summing to 32 s.", "Its runs, timed or not, include those on the perfect crystal, and the semilocal search for the defect's structures."]}}